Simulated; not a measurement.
{"formula": "SrLa3Co2Ti2O12", "space_group": "C222", "property": "relaxed structure and formation energy", "method": {"name": "r²SCAN+U (U = 2.3 eV on Co and 1.4 eV on Ti)", "program": "dft", "known_error": "On oxides and halides with a U in our tests, it missed measured formation enthalpies by 0.03 eV per atom and volumes by 1% on average. Its competing phases and elements may have used any of our builds. Put on one zero, their energies agreed within 0.13 meV per atom in nine of ten, but about one magnetic run in fifty ended in another state."}, "notes": ["A learned potential took the relaxation's first steps, and DFT finished it. No distortion of lower symmetry was looked for, except any that an order of spins or orbitals brings, so the crystal may be unstable against one.", "The hull is built from a list of measured and predicted phases of these elements, in the same method. Most of those were relaxed by a learned potential and then loosely by DFT, which in a few left the potential's cell as it was.", "The energies of the metals with a U, and of O₂, F₂ and Cl₂, each have a shift that is fitted to measured formation enthalpies.", "The states at the Fermi level are averaged over about 0.1 eV.", "A label such as La1 counts that element's sites, in the structure's order.", "The formation energy is relative to fcc Sr (ferromagnetic in r²SCAN, unlike the real metal; the moments lower that metal by about 8 meV per Sr atom), double hcp La, Co's fitted energy, Ti's fitted energy and O₂'s fitted energy.", "r²SCAN+U can choose the wrong magnetic order, or give one to a crystal that really has none.", "With a U, an order of the d orbitals can distort a crystal far more than it really does."], "caution": "Some of these results are doubtful; see the notes after them.", "structure": {"cell": {"a": 7.76, "b": 7.782, "c": 7.985}, "sites": [["Sr", "2a", 0, 0, 0], ["La", "2b", 0, 0.5, 0], ["La", "2c", 0.5, 0, 0.5], ["La", "2d", 0, 0, 0.5], ["Co", "4k", 0.25, 0.25, 0.2494], ["Ti", "4k", 0.25, 0.25, 0.7527], ["O", "4k", 0.25, 0.25, 0.5052], ["O", "4k", 0.25, 0.25, 0.9937], ["O", "8l", 0.0039, 0.2046, 0.7426], ["O", "8l", 0.1984, 0.4954, 0.7488]], "relaxed_in": "r²SCAN+U (U = 2.3 eV on Co and 1.4 eV on Ti)", "before_relaxation": {"source": "a calculated one from the Materials Project", "space_group": "P-4m2", "cell": {"a": 5.563, "c": 7.879}, "sites": [["Sr", "1a", 0, 0, 0], ["La", "1b", 0.5, 0.5, 0], ["La", "1c", 0.5, 0.5, 0.5], ["La", "1d", 0, 0, 0.5], ["Co", "2g", 0, 0.5, 0.2508], ["Ti", "2g", 0, 0.5, 0.7515], ["O", "2g", 0, 0.5, 0.0024], ["O", "2g", 0, 0.5, 0.4996], ["O", "8l", 0.2525, 0.2555, 0.743]]}}, "values": {"formation_energy_eV_per_atom": -3.082, "energy_above_hull_meV_per_atom": 44, "band_gap_eV": 0.0, "states_at_fermi_level_per_eV_per_atom": 0.25, "unenhanced_sommerfeld_coefficient_mJ_per_K2_per_mol_of_atoms": 0.59, "density_g_per_cm3": 6.27, "volume_Å3_per_atom": 12.06, "magnetic_order": "antiferromagnetic", "kind_of_order_is_decided_in_this_method": false, "net_moment_μB_per_formula_unit": 0.0, "dimensions_of_bonding": 3, "is_polar": false, "nearest_neighbours_Å": {"Ti–O": 1.92, "Co–O": 2.0, "La–O": 2.51, "Sr–O": 2.6}, "neighbours": {"Sr": "12 O (4 at 2.60, 4 at 2.75 and 4 at 3.08 Å) [distorted SrO₁₂ cuboctahedron]", "La1": "12 O (4 at 2.53, 4 at 2.75 and 4 at 3.08 Å) [distorted LaO₁₂ cuboctahedron]", "La2 and La3": "12 O at 2.51 to 3.07 Å [distorted LaO₁₂ cuboctahedron]", "Co": "6 O (2 at 2.00, 2 at 2.02 and 2 at 2.04 Å) [CoO₆ octahedron]", "Ti": "6 O at 1.92 to 1.98 Å [TiO₆ octahedron]", "O1": "1 Ti at 1.98 Å, 1 Co at 2.04 Å (Ti–O–Co 180°) and 4 La at 2.75 Å", "O2": "1 Ti at 1.92 Å, 1 Co at 2.04 Å (Ti–O–Co 180°), 2 La at 2.75 Å and 2 Sr at 2.75 Å", "O3": "1 Ti at 1.94 Å, 1 Co at 2.00 Å (Ti–O–Co 159°), 3 La (1 at 2.51, 1 at 3.01 and 1 at 3.08 Å) and 1 Sr at 2.60 Å", "O4": "1 Ti at 1.95 Å, 1 Co at 2.02 Å (Ti–O–Co 157°), 3 La (1 at 2.51, 1 at 2.53 and 1 at 3.07 Å) and 1 Sr at 3.08 Å"}, "shortest_distances_of_other_pairs_Å": {"Sr–Ti": 3.38, "La–Ti": 3.38, "Sr–Co": 3.39, "La–Co": 3.39, "Sr–La": 3.88, "La–La": 3.88, "Co–Ti": 3.88}, "lowest_mixture_of_other_formulas": [{"formula": "La2CoTiO6", "space_group": "P2_1/c", "share_of_atoms": 0.5, "formation_energy_eV_per_atom": -3.25, "structure_is_from": "the Materials Project"}, {"formula": "LaCoO3", "space_group": "R-3c", "share_of_atoms": 0.25, "formation_energy_eV_per_atom": -2.546, "structure_is_from": "the Materials Project"}, {"formula": "SrTiO3", "space_group": "I4/mcm", "share_of_atoms": 0.25, "formation_energy_eV_per_atom": -3.459, "structure_is_from": "the Materials Project"}], "energy_above_that_mixture_meV_per_atom": 44}, "notes_on_the_results": {"notes": ["The crystal's relaxation began in space group P-4m2 with 20 atoms in the primitive cell, and didn't keep that symmetry.", "Through its 12 O, Sr shares faces with 6 La, 4 Co and 4 Ti, and corners with 4 Sr and 8 La. Through its 12 O, La1 shares faces with 4 Sr, 2 La, 4 Co and 4 Ti, and corners with 12 La. Through its 12 O, La2 shares faces with 6 La, 4 Co and 4 Ti, and corners with 8 Sr and 4 La. Through its 12 O, La3 shares faces with 2 Sr, 4 La, 4 Co and 4 Ti, and corners with 12 La. Through its 6 O, Co shares faces with 2 Sr and 6 La, and corners with 6 Ti. Through its 6 O, Ti shares faces with 2 Sr and 6 La, and corners with 6 Co.", "No other structure of this formula was found to lie lower.", "Occupations of the d shells' natural orbitals, out of 1 for each spin, with U = 2.3 eV on Co and 1.4 eV on Ti: Co, majority 1.00 × 3, 0.99 × 2 and minority 0.99, 0.64, 0.20, 0.17, 0.08; Ti, majority 0.31, 0.30, 0.18, 0.17 × 2 and minority 0.29 × 2, 0.18 × 2, 0.17.", "The electrons with a U may settle in several states, and this is the lowest that a search found in this cell. The orbitals with a U have less symmetry than the starting structure, and the atoms were free to follow.", "Its Fermi level lies about 0.2 eV below a gap of about 1.5 eV, with 2 holes between them for every 40 atoms. A functional without exact exchange, or a high symmetry, can spread out a carrier that the real crystal traps.", "The crystal comes out as a metal with its U, which suits insulators: a U favours moments, and an order of charges or orbitals that would open a gap can be missed."]}, "run_times": {"relaxation_and_ground_state": ["The learned potential PET-OMat, first guess at the structure, which DFT may not use (20 atoms): 11 s on 4 vCPUs (AMD EPYC).", "r²SCAN+U single point, 8 runs: from 17 s (20 atoms, 36 k-points, spin-polarised) to 36 s (40 atoms, 16 k-points, spin-polarised, light settings) on 4 vCPUs (AMD EPYC), summing to 3.5 min.", "r²SCAN+U single point, 36 runs (spin-polarised): from 16 s (20 atoms, 108 k-points, light settings) to 2.7 min (40 atoms, 196 k-points) on 16 vCPUs (AMD EPYC), summing to 28 min.", "r²SCAN+U search for the lowest filling of the orbitals, 4 runs (spin-polarised, light settings): from 44 s (40 atoms, 9 k-points) to 6.6 min (20 atoms, 18 k-points) on 4 vCPUs (AMD EPYC), summing to 18 min.", "r²SCAN+U relaxation, 5 runs (20 atoms, spin-polarised): from 31 s (150 k-points, 2 steps) to 1.8 min (192 k-points, 9 steps) on 16 vCPUs (AMD EPYC), summing to 5.6 min.", "r²SCAN+U single point (20 atoms, 32 k-points, spin-polarised): 42 s on 4 vCPUs (AMD EPYC).", "r²SCAN+U single point with band energies (40 atoms, 196 k-points, bands at 102 k-points, spin-polarised): 2.5 min on 16 vCPUs (AMD EPYC).", "Together these used 11 vCPU-hours."]}}